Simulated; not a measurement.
{"formula": "PbHfI6", "space_group": "C2/m", "property": "relaxed structure and formation energy", "method": {"name": "r²SCAN+rVV10", "program": "dft", "known_error": "On layered crystals in our tests, it missed measured formation enthalpies by 0.08 eV per atom and volumes by 1.9% on average. Its competing phases and elements may have used any of our builds. Put on one zero, their energies agreed within 0.13 meV per atom in nine of ten, but about one magnetic run in fifty ended in another state."}, "notes": ["The values with spin–orbit coupling rest on a further run, with no atom moved. All the others leave it out. In our tests on four compounds of Pb, formation energies lay 0.12 eV per atom below measured enthalpies on average without the coupling, and 0.03 below with it.", "The hull is built from a list of measured and predicted phases of these elements, in the same method. Most of those were relaxed by a learned potential and then loosely by DFT, which in a few left the potential's cell as it was.", "In our tests the cohesive energies of 22 transition metals missed by 0.4 eV per atom on average, and a compound carries its elements' errors in proportion.", "Without spin–orbit coupling, which lowers free atoms of Tl, Pb, Bi and Po, the cohesive energy is too high.", "A label such as I1 counts that element's sites, in the structure's order.", "The formation energy is relative to fcc Pb, hcp Hf and solid I₂.", "Our list of phases has no other structure of this formula, so none was compared.", "The gap of a halide in r²SCAN+rVV10 is typically 25 to 35% too narrow, by our tests.", "With spin–orbit coupling a gap in r²SCAN+rVV10 is usually too narrow, so it needn't be nearer the real one than the gap without."], "values": {"formation_energy_eV_per_atom": -0.873, "energy_above_hull_meV_per_atom": 41, "cohesive_energy_eV_per_atom": 3.19, "band_gap_eV": 2.24, "gap_is_direct": false, "least_direct_gap_eV": 2.34, "density_g_per_cm3": 5.77, "volume_Å3_per_atom": 41.28, "magnetic_order": "none", "formation_energy_with_spin_orbit_eV_per_atom": -0.832, "band_gap_with_spin_orbit_eV": 1.83, "least_direct_gap_with_spin_orbit_eV": 1.85, "dimensions_of_bonding": 2, "is_polar": false, "nearest_neighbours_Å": {"Hf–I": 2.82, "Pb–I": 3.18}, "neighbours": {"Pb": "6 I (4 at 3.18 and 2 at 3.21 Å) [PbI₆ octahedron, angles 81 to 99°]", "Hf": "6 I (2 at 2.82 and 4 at 2.86 Å) [HfI₆ octahedron]", "I1": "1 Hf at 2.82 Å and 1 Pb at 3.21 Å (Hf–I–Pb 176°)", "I2": "1 Hf at 2.86 Å and 1 Pb at 3.18 Å (Hf–I–Pb 93°)"}, "lowest_mixture_of_other_formulas": [{"formula": "HfI4", "space_group": "C2/c", "share_of_atoms": 0.625, "formation_energy_eV_per_atom": -1.024, "structure_is_from": "the Materials Project"}, {"formula": "PbI2", "space_group": "P6_3mc", "share_of_atoms": 0.375, "formation_energy_eV_per_atom": -0.732, "structure_is_from": "the Materials Project"}], "energy_above_that_mixture_meV_per_atom": 41}, "structure": {"cell": {"a": 7.511, "b": 12.485, "c": 7.403, "beta": 107.93}, "sites": [["Pb", "2a", 0, 0, 0], ["Hf", "2d", 0, 0.5, 0.5], ["I", "4i", 0.2553, 0, 0.7228], ["I", "8j", 0.2164, 0.3347, 0.7333]], "relaxed_in": "r²SCAN+rVV10", "before_relaxation": {"source": "a calculated one from the Alexandria database", "space_group": "C2/m", "cell": {"a": 7.578, "b": 13.822, "c": 7.562, "beta": 107.62}, "sites": [["Pb", "2a", 0, 0, 0], ["Hf", "2d", 0, 0.5, 0.5], ["I", "4i", 0.2666, 0, 0.7312], ["I", "8j", 0.2223, 0.3508, 0.7242]]}}, "notes_on_the_results": {"notes": ["DFT reaches this structure both by itself and after a learned potential has taken the relaxation's first steps. No distortion of lower symmetry was looked for, except any that an order of spins or orbitals brings, so the crystal may be unstable against one.", "Through its 6 I, Pb shares edges with 2 Hf, and corners with 2 Hf. Through its 6 I, Hf shares edges with 2 Pb, and corners with 2 Pb.", "The strongest bonds, judged by their lengths, form layers, and the shortest contact between those is I–I at 4.19 Å.", "No moments survive from a start with parallel spins.", "The band gap is indirect, from the zone-boundary point k = (0, 0, 0.5) to the zone-boundary point k = (0, 1, 0.5). The least direct gap lies at the zone-boundary point k = (0, 0, 0.5). Here k is in the reciprocal axes of the conventional cell."]}, "run_times": {"relaxation_and_ground_state": ["The learned potential PET-MAD, first guess at the structure, which DFT may not use (8 atoms): 12 s on 4 vCPUs (Intel Xeon).", "r²SCAN+rVV10 single point, 3 runs (8 atoms, 3×3×3 k-mesh): from 12 s to 17 s (spin-polarised) on 4 vCPUs (Intel Xeon), summing to 42 s.", "r²SCAN+rVV10 relaxation, 3 runs (8 atoms, 3×3×3 k-mesh): from 17 s (5 steps) to 20 s (6 steps) on 4 vCPUs (Intel Xeon), summing to 56 s.", "r²SCAN+rVV10 relaxation (8 atoms, 5×5×5 k-mesh, 4 steps): 13 s on 16 vCPUs (AMD EPYC).", "r²SCAN+rVV10 single point with band energies (8 atoms, 30 k-points, bands at 78 k-points): 8 s on 16 vCPUs (AMD EPYC).", "r²SCAN+rVV10 single point with band energies (8 atoms, 30 k-points, bands at 46 k-points): 22 s on 4 vCPUs (Intel Xeon).", "r²SCAN+rVV10+SOC single point with band energies, 2 runs (8 atoms, 3×3×3 k-mesh): 11 s (with a search for the band edges over many further k-points) and 13 s (bands at 10 k-points) on 16 vCPUs (Intel Xeon).", "Together these used 21 vCPU-minutes."]}}